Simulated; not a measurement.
{"material": "amorphous MgAl₂O₄", "defect": "Si in place of Al", "method": "These results are calculated by density functional theory, in the hybrid HSE06 unless a key names another functional. The film is modelled by 6 periodic cells, with no surface, which were chosen from 8 for a low energy and a wide gap. First the learned potential PET-MAD-S 1.6 quenched them from the melt at about 60 K/ps, with springs to keep hot anions from pairing. r²SCAN then aged each by keeping whichever of over 100 local disturbances lowered it, and r²SCAN+rVV10 relaxed it to zero stress. Plain r²SCAN then relaxed its atoms once more. Each site is a random Al atom of a cell. The film only relaxes about the defect, and isn't melted or annealed with it, so an impurity that was there during growth may be bonded otherwise. Our plane-wave PAW DFT code relaxed each charge at fixed volume and spin, first in r²SCAN (500 eV) from distorted starts and from the neighbouring charges' structures, and then in HSE06 (450 eV) from the best of those, at the k-point (¼, ¼, ¼), with Γ too for the band edges. Spin–orbit coupling and zero-point motion are left out. Charged cells have Kumagai and Oba's correction, and vertical levels that of Gake et al., both in our own code, with the film's dielectric constants from perturbation theory in r²SCAN, at Γ in one to three of its cells.", "known_error": "In our tests, mostly on vacancies, H and main-group guests in oxides and nitrides, a site's thermodynamic level in HSE06 moved by 0.05 eV in VASP at the same structures (root mean square), by 0.2 in a cell four times as large, and by 0.2 with 60% more starts, which moved a mean of six sites by 0.1. Most hardly moved, and a few by 1 eV or more. Those starts moved HSE06's vertical levels by 0.4 eV, and formation energies in both HSE06 and r²SCAN by 0.2, apart from two sites in Si₃N₄. Where we compared them, HSE06's gaps of such cells lay from about 1.5 eV under measured ones (SiO₂ and AlN) to about 1 over (Nb₂O₅), so whether a level near an edge is in a real film's gap isn't settled.", "check_against_measurements": "In HSE06, eleven vertical levels in amorphous oxides were 0.9 eV from measured absorption, photoemission and detrapping energies (root mean square), which misses our bar of 0.6, though an absorption also has the attraction that these leave out. The error in a change was 1.2 eV, against 2.1 for predicting none. HSE06's thermodynamic levels in two silicate glasses failed against redox potentials in melts: under 80% of pairs were in order, and changes were worse than predicting none. A melt compensates each charge and these cells don't, and the errors follow the defect's charge, by about 1 eV for each unit.", "definitions": "A level is the Fermi level at which two relaxed charges are equal in energy, whatever barrier lies between them. A vertical level keeps the atoms of its first charge, and has no attraction between electron and hole. Each method's edges are its own highest filled and lowest empty levels of the same cell with nothing added. They can be tail states, and they and the film's own traps can lie on the miscoordinated atoms that a fast quench leaves. U is the level at which a charge gains an electron less that at which it loses one. It is given only at sites where every carrier is on or beside the defect, and the spin on the Si changes in both steps with no bond between anions made or broken, so its mean needn't be the difference of the mean levels. A carrier counts as spread if under about half of it lies in a sphere of 15 atoms' volume. So small a cell can't hold a shallow, hydrogen-like state. A state with no unpaired electron is spin-restricted. Each method has its own state of each charge, which is the lowest that it found, except that one with a spread carrier has to be 0.7 eV lower to count, and one with a carrier trapped elsewhere 0.5 eV. Charges that weren't tried can be lower, as the film itself can trap further carriers. A bond is any contact within 0.45 Å of the covalent radii's sum that no third atom bridges at over 80°. Formation energies have the Fermi level at the method's own valence edge, and exchange atoms with Si and fcc Al. They leave out what the glass itself gained, where undoing the defect shows a gain. If the Si held all the change, its formal valence would be the charge plus 3. An atom's spin or share is that in its Voronoi cell.", "charges_tried": ["+1", "0", "−1"], "site": "2 of 6", "place_angstrom": [3.85, 9.22, 8.39], "bonds_of_the_Al_that_was_there_in_r2scan": "O at 1.72, O at 1.73, O at 1.75, O at 1.82 Å", "the_host_cells_atoms_by_number_of_bonds_in_r2scan": {"Al": {"4": 19, "5": 10, "6": 1}, "Mg": {"4": 4, "5": 9, "6": 2}, "O": {"3": 37, "4": 21, "5": 2}}, "structure_before_relaxing_made_from_the_r2scan_host": {"lattice_angstrom": [[10.56, -0.087, -0.079], [-0.087, 10.398, -0.064], [-0.079, -0.064, 10.537]], "positions_angstrom": {"Al1": [5.94, 4.64, 3.95], "Al2": [5.95, 8.76, 10.22], "Al3": [5.32, 10.09, 2.38], "Al4": [1.57, 4.06, 5.1], "Al5": [8.89, 0.0, 6.68], "Al6": [9.71, 3.0, 6.85], "Al7": [7.87, 10.24, 4.1], "Al8": [3.29, 1.62, 6.0], "Al9": [7.21, 6.09, 9.44], "Al10": [3.18, 3.06, 10.16], "Al11": [7.29, 5.31, 6.71], "Al12": [7.19, 7.39, 4.43], "Al13": [5.62, 9.8, 5.71], "Al14": [7.66, 0.69, 9.35], "Al15": [1.58, 4.3, 8.34], "Al16": [3.23, 5.03, 2.87], "Al17": [1.91, 7.24, 1.39], "Al18": [8.94, 4.17, 0.92], "Al19": [9.5, 0.74, 1.58], "Al20": [7.02, 2.3, 2.41], "Al21": [2.99, 9.63, 4.07], "Al22": [2.11, 7.1, 7.51], "Al23": [0.29, 9.25, 0.01], "Al24": [0.28, 5.65, 2.69], "Al25": [8.62, 8.23, 8.34], "Al26": [1.85, 6.88, 4.58], "Al27": [1.07, 2.92, 1.7], "Al28": [1.96, 0.83, 8.61], "Al29": [5.17, 1.2, 8.77], "Mg30": [10.23, 6.02, 9.62], "Mg31": [6.69, 2.31, 6.57], "Mg32": [3.83, 2.1, 2.9], "Mg33": [4.25, 4.38, 7.03], "Mg34": [10.3, 2.08, 9.4], "Mg35": [4.41, 6.1, 9.24], "Mg36": [8.94, 4.28, 4.41], "Mg37": [4.57, 6.79, 5.51], "Mg38": [6.35, 3.65, 9.91], "Mg39": [0.56, 1.37, 4.51], "Mg40": [9.75, 6.82, 6.17], "Mg41": [5.39, 6.77, 1.65], "Mg42": [0.98, 9.42, 6.35], "Mg43": [2.75, 0.15, 0.73], "Mg44": [10.33, 8.89, 3.32], "O45": [0.87, 0.31, 9.89], "O46": [1.13, 6.06, 8.43], "O47": [6.85, 2.01, 8.51], "O48": [5.71, 8.7, 1.39], "O49": [0.41, 5.51, 4.59], "O50": [5.92, 5.77, 0.06], "O51": [4.77, 2.57, 9.85], "O52": [8.52, 5.19, 10.15], "O53": [1.61, 4.31, 2.65], "O54": [6.11, 6.34, 3.42], "O55": [0.61, 6.15, 0.96], "O56": [1.29, 9.89, 4.38], "O57": [5.68, 4.97, 5.69], "O58": [5.03, 10.1, 7.43], "O59": [9.62, 1.39, 7.53], "O60": [6.12, 9.73, 3.87], "O61": [10.45, 3.32, 0.46], "O62": [2.68, 2.33, 1.16], "O63": [8.12, 0.9, 2.69], "O64": [4.63, 2.36, 6.94], "O65": [4.52, 8.06, 9.48], "O66": [2.53, 2.45, 4.56], "O67": [10.39, 3.8, 8.21], "O68": [9.96, 8.0, 9.45], "O69": [9.0, 1.08, -0.07], "O70": [9.61, 8.75, 6.77], "O71": [0.25, 1.66, 2.55], "O72": [1.13, 7.42, 6.07], "O73": [-0.03, 3.13, 5.34], "O74": [9.53, 0.26, 4.97], "O75": [7.96, 9.85, 8.13], "O76": [8.36, 6.48, 7.75], "O77": [3.07, 4.66, 9.46], "O78": [8.13, 3.71, 6.42], "O79": [8.14, 6.05, 5.21], "O80": [3.52, 0.34, 9.36], "O81": [7.22, 0.48, 5.85], "O82": [3.3, 7.98, 4.54], "O83": [6.11, 8.03, 5.73], "O84": [5.53, 1.43, 2.25], "O85": [2.94, 5.44, 4.57], "O86": [2.28, 4.03, 6.73], "O87": [1.94, 0.85, 6.87], "O88": [2.26, 8.82, 7.86], "O89": [4.11, 0.25, 5.17], "O90": [1.86, 2.53, 9.07], "O91": [3.5, 10.23, 2.47], "O92": [10.05, 9.51, 1.48], "O93": [7.49, 3.19, 0.99], "O94": [1.05, 7.36, 3.04], "O95": [9.29, 4.79, 2.52], "O96": [6.24, 5.06, 8.22], "O97": [1.91, 8.72, 0.55], "O98": [3.41, 6.4, 1.8], "O99": [7.15, 3.38, 3.81], "O100": [6.13, 0.09, 10.0], "O101": [7.28, 7.84, 9.6], "O102": [3.73, 6.42, 7.29], "O103": [4.6, 3.99, 2.98], "O104": [8.44, 8.5, 3.86], "Si105": [3.85, 9.22, 8.39]}}, "gap_in_hse06_ev": 5.35, "gap_in_r2scan_ev": 4.29, "levels": [{"charges": "+1/0", "above_valence_edge_in_hse06_ev": 4.91, "below_conduction_edge_in_hse06_ev": 0.44, "above_valence_edge_in_r2scan_ev": 4.01, "notes_on_hse06": ["Here a carrier lies mainly on the film's atoms beyond the defect's first neighbours at charge 0, in a trap that the film has anyway or that the defect made."]}, {"charges": "0/−1", "above_valence_edge_in_hse06_ev": 4.38, "below_conduction_edge_in_hse06_ev": 0.97, "above_valence_edge_in_r2scan_ev": 3.65, "notes_on_hse06": ["Here a carrier lies mainly on the film's atoms beyond the defect's first neighbours at charge 0, in a trap that the film has anyway or that the defect made."]}, {"charges": "+1/−1", "above_valence_edge_in_hse06_ev": 4.65, "below_conduction_edge_in_hse06_ev": 0.7, "above_valence_edge_in_r2scan_ev": 3.83}], "vertical_levels": [{"from_charge": "−1", "to_charge": "0", "above_valence_edge_in_hse06_ev": 1.58, "below_conduction_edge_in_hse06_ev": 3.77}], "states_in_hse06": [{"charge": "+1", "unpaired_electrons": 0, "lowest_of_the_charges_tried_at_fermi_levels": "below 4.65 eV", "formation_energy_in_r2scan_ev": -1.62, "correction_included_in_hse06_ev": 0.23, "bonds_of_the_added_Si": "O at 1.61, O at 1.61, O at 1.62, O at 1.69 Å", "unpaired_electrons_tried_in_either_method": [0], "starts": {"HSE06": 1, "r²SCAN": 7}, "largest_force_ev_per_angstrom": 0.009, "relaxed_positions_of_atoms_that_moved_over_0.15_angstrom": {"O58": [4.94, 9.97, 7.42], "O65": [4.5, 8.17, 9.37], "O88": [2.44, 8.76, 7.83]}}, {"charge": "0", "unpaired_electrons": 1, "carriers": "some trapped elsewhere in the film", "formation_energy_in_r2scan_ev": 2.39, "bonds_of_the_added_Si": "O at 1.60, O at 1.61, O at 1.62, O at 1.69 Å", "atoms_with_most_spin": [{"atom": "Al10", "spin": 0.4, "from_the_added_atom_angstrom": 4.9, "bonds": "O at 1.73, O at 1.82, O at 1.87, O at 1.97 Å"}, {"atom": "Al16", "spin": 0.15, "from_the_added_atom_angstrom": 6.6, "bonds": "O at 1.74, O at 1.76, O at 1.83, O at 1.84 Å"}], "other_minima": [{"uncorrected_energy_over_this_in_hse06_ev": 0.62, "unpaired_electrons": 1, "carriers": "on or beside the defect"}], "unpaired_electrons_tried_in_either_method": [1], "starts": {"HSE06": 3, "r²SCAN": 15}, "largest_force_ev_per_angstrom": 0.012, "relaxed_positions_of_atoms_that_moved_over_0.15_angstrom": {"Al10": [3.22, 3.29, 10.36], "Al16": [3.21, 4.96, 2.71], "Al28": [1.99, 0.97, 8.69], "Mg35": [4.54, 6.13, 9.12], "O46": [1.29, 6.02, 8.55], "O51": [4.75, 2.54, 10.03], "O53": [1.52, 4.24, 2.79], "O58": [4.95, 9.92, 7.41], "O62": [2.62, 2.15, 1.24], "O64": [4.61, 2.25, 7.08], "O77": [3.39, 4.56, 9.07], "O88": [2.44, 8.75, 7.86], "O90": [1.9, 2.63, 9.21]}}, {"charge": "−1", "unpaired_electrons": 0, "carriers": "on or beside the defect", "lowest_of_the_charges_tried_at_fermi_levels": "above 4.65 eV", "formation_energy_in_r2scan_ev": 6.04, "correction_included_in_hse06_ev": 0.17, "bonds_of_the_added_Si": "O at 1.66, O at 1.69, O at 1.71, Al at 2.61, Mg at 2.84 Å", "other_minima": [{"uncorrected_energy_over_this_in_hse06_ev": 0.31, "unpaired_electrons": 0}], "unpaired_electrons_tried_in_either_method": [0, 2], "starts": {"HSE06": 2, "r²SCAN": 31}, "largest_force_ev_per_angstrom": 0.018, "relaxed_positions_of_atoms_that_moved_over_0.15_angstrom": {"Al4": [1.4, 4.06, 5.04], "Al10": [3.16, 3.28, 10.26], "Al12": [7.38, 7.28, 4.28], "Al13": [5.63, 9.66, 5.5], "Al16": [3.09, 4.75, 2.84], "Al17": [1.81, 7.01, 1.41], "Al24": [0.12, 5.7, 2.88], "Al27": [0.99, 3.04, 1.78], "Al28": [2.24, 0.83, 8.8], "Al29": [5.13, 1.21, 9.37], "Mg31": [6.51, 2.25, 6.66], "Mg33": [3.96, 4.51, 6.3], "Mg35": [4.5, 5.96, 9.0], "Mg37": [4.71, 7.09, 5.7], "Mg40": [9.91, 6.77, 6.22], "Mg41": [5.24, 6.71, 1.64], "Mg42": [1.04, 9.53, 6.46], "Mg43": [3.47, -0.85, 0.61], "O45": [0.82, 0.21, 9.61], "O46": [0.99, 6.09, 8.29], "O47": [6.74, 2.04, 8.63], "O48": [5.24, 8.74, 1.16], "O49": [0.31, 5.64, 4.77], "O50": [5.86, 5.94, -0.01], "O51": [4.78, 2.82, 9.99], "O53": [1.31, 4.3, 2.99], "O54": [6.32, 6.3, 3.21], "O55": [0.45, 6.02, 1.06], "O57": [5.72, 5.25, 5.61], "O58": [4.65, 10.71, 7.79], "O59": [9.34, 1.39, 7.56], "O60": [6.17, 9.66, 3.7], "O62": [2.74, 3.09, 1.43], "O64": [4.64, 2.69, 6.35], "O65": [4.72, 8.27, 9.04], "O72": [1.26, 7.56, 6.08], "O73": [-0.18, 3.12, 5.34], "O75": [7.82, 9.78, 8.08], "O77": [2.93, 4.82, 9.47], "O80": [3.53, 0.57, 10.0], "O82": [3.38, 7.93, 4.42], "O83": [6.4, 8.02, 5.54], "O86": [2.09, 4.01, 6.68], "O87": [2.08, 0.89, 7.02], "O88": [2.57, 8.86, 7.88], "O97": [1.89, 8.42, 0.45], "O98": [3.3, 6.18, 1.83], "O100": [6.33, 0.11, 10.2], "O101": [7.41, 7.88, 9.73], "O104": [8.53, 8.48, 3.7], "Si105": [4.25, 9.11, 7.65]}}]}